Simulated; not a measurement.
{"formula": "CoPd9Zn2", "space_group": "P4/mmm", "property": "magnetic ground state among collinear orders", "method": {"name": "r²SCAN", "program": "dft", "known_error": "On metals of V to Ni other than oxides and halides in our tests, it told rightly whether a magnet has a net moment or is an antiferromagnet in 82 of 96, made strong magnets' net moments 14% too large on average, and gave moments to 13 of 22 that have no magnetic order. Its competing phases and elements may have used any of our builds. Put on one zero, their energies agreed within 0.13 meV per atom in nine of ten, but about one magnetic run in fifty ended in another state."}, "notes": ["The moments are spins alone, and a site's is that within a sphere whose radius is about 0.4 of its atom's shortest bond.", "A label such as Pd1 counts that element's sites, in the structure's order.", "r²SCAN puts the magnetic metals Cr, Fe and Co too low in energy beside many of their compounds, so one that has been made can seem unstable, most of all where that element is among its competing phases.", "Plain r²SCAN's moments in the antiferromagnetic metals that we tested were about right where the measured ones are large, but 1 to 2 μB too high where those are about 2 μB or less. Plain r²SCAN also gives moments, small or large, to many metals that have no magnetic order."], "caution": "Some of these results are doubtful; see the notes after them.", "values": {"magnetic_order": "antiferromagnetic", "kind_of_order_is_decided_in_this_method": false, "net_moment_μB_per_formula_unit": 0.0, "site_moments_μB": {"Co": [2.3, -2.3], "Pd1": [0.28, -0.28], "Pd3": [0.09, -0.09], "Pd4": [0.19, -0.19]}, "list_of_orders": [{"order": "the ground state's order (spins opposed in none of the Co–Co pairs at 3.84 Å and all at 11.71 Å)", "energy_meV_per_magnetic_atom": -11.6}, {"order": "parallel spins", "energy_meV_per_magnetic_atom": 0}, {"order": "spins opposed in half of the Co–Co pairs at 3.84 Å and all at 11.71 Å", "energy_meV_per_magnetic_atom": 15.3}, {"order": "spins opposed in all of the Co–Co pairs at 3.84 Å and none at 11.71 Å", "energy_meV_per_magnetic_atom": 15.3}]}, "structure": {"cell": {"a": 3.844, "c": 11.709}, "sites": [["Co", "1a", 0, 0, 0], ["Pd", "1c", 0.5, 0.5, 0], ["Pd", "2e", 0, 0.5, 0.5], ["Pd", "2h", 0.5, 0.5, 0.3313], ["Pd", "4i", 0, 0.5, 0.1641], ["Zn", "2g", 0, 0, 0.3343]], "relaxed_in": "r²SCAN", "starting_structure": "a calculated one from the Alexandria database"}, "ground_state": {"method": "r²SCAN", "program": "dft", "energy_above_hull_meV_per_atom": 41}, "notes_on_the_results": {"notes": ["By their coarse meshes of k-points, the list's energies can be several meV off.", "The magnetic order is undecided, since the lowest states are too close to rank with confidence. One of them has a net moment of 3.5 μB per formula unit, and the values are for another. Spins are parallel out to 11.53 Å, and opposed in all of the Co–Co pairs at 11.71 Å and in none at 12.16 Å. The spins form alternating (001) layers, 11.7 Å apart.", "This is the lowest state found from seven collinear starts. The list's distances and energies, per Co, are from rougher runs with fewer k-points, on the structure relaxed from parallel spins. With the full k-points, and relaxed only where that promised a gain, this state lies 3.3 meV per Co below parallel spins. Relaxing this order promised next to no gain, so its structure is the one to which the parallel start relaxed. The list leaves out further states, from +18.7 up."]}}